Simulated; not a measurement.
{"series": "Core levels of the products of the adsorption of the disubstituted silanes, SiH2X2, on amorphous InGaZnO₄ with 6.9 OH per nm²", "what_changes": "the group X", "about": "These values are gathered from the members' own records, and the series may have further members that aren't given here. A pair of members is compared in the methods that have both. The methods disagree on it if two put it in opposite orders, each by more than any stated margin, and it's otherwise too close to tell if one is within that margin. Signs are counted likewise. A percentage is null where the mean size is within the margin. Agreement between methods doesn't show that they're right.", "quantities": [{"quantity": "Si 2p3/2 binding energy from the clean face's vacuum level, in eV", "methods_and_checks": ["Plane-wave PAW DFT in VASP 6.6.1, as the difference of total energies with and without a core hole, corrected on a surface for the hole's periodic images. Each functional takes the same structure, which r²SCAN+rVV10 in our DFT code relaxed, mostly from a learned potential's proposal. Each element's binding energies are tied to one measured line, so the functionals' agreement on their size shows little, and it's their changes between members that test them. The runs have a frozen core, and on our test molecules r²SCAN's 2p shifts of Al, Si, P and S were on average 6 to 7% larger than all-electron PySCF's, by up to 0.6 eV, and some metals' were off by as large a share or more. A small shift whose initial- and final-state parts nearly cancel can be off by a larger one. A member with unlike atoms of an element gives the sort that its note names. Unless the quantity names an element, that atom can be of another element from one member to the next, as the one that binds comes first. Outside metals each face has its own zero, its vacuum level, so a change of binding energy between faces includes that of their potentials, and spectra wouldn't show it as it stands. Members can differ in their site and coverage, and their own records have the known errors."], "members": [{"member": "SiH2Cl2", "note": "2p3/2 of Si in ClH2Si, bonded to 2 H and Cl, and to O of the surface; its sort is unchecked against measurements", "r²SCAN": 106.78, "HSE06": 106.86, "PBEsol": 106.62}, {"member": "SiH2I2", "note": "2p3/2 of Si in SiH2, bonded to 2 H, and to 2 O of the surface; its sort is unchecked against measurements", "r²SCAN": 105.9, "HSE06": 105.97, "PBEsol": 105.76}, {"member": "SiH2(NEt2)2", "note": "2p3/2 of Si in C8H23N2Si, bonded to 2 H and 2 N, and to O of the surface; its sort is unchecked against measurements", "r²SCAN": 106.11, "HSE06": 106.2, "PBEsol": 105.98}], "agreement": {"margin": 0.1, "all methods": {"on_each_member's_sign": {"agree": 3, "disagree": 0}, "on_each_pair's_order": {"agree": 3, "disagree": 0}}, "HSE06 against r²SCAN": {"on_each_member's_sign": {"agree": 3, "disagree": 0}, "on_each_pair's_order": {"agree": 3, "disagree": 0}, "mean_difference": 0.08, "mean_absolute_difference_as_percent_of_the_mean_size": 0.1, "mean_absolute_difference_in_changes_between_members_as_percent_of_their_mean_size": 2.3}, "PBEsol against r²SCAN": {"on_each_member's_sign": {"agree": 3, "disagree": 0}, "on_each_pair's_order": {"agree": 3, "disagree": 0}, "mean_difference": -0.143, "mean_absolute_difference_as_percent_of_the_mean_size": 0.1, "mean_absolute_difference_in_changes_between_members_as_percent_of_their_mean_size": 3.4}}}, {"quantity": "shift of the named atom's line from the free molecule's, in eV", "methods_and_checks": ["Plane-wave PAW DFT in VASP 6.6.1, as the difference of total energies with and without a core hole, corrected on a surface for the hole's periodic images. Each functional takes the same structure, which r²SCAN+rVV10 in our DFT code relaxed, mostly from a learned potential's proposal. Each element's binding energies are tied to one measured line, so the functionals' agreement on their size shows little, and it's their changes between members that test them. The runs have a frozen core, and on our test molecules r²SCAN's 2p shifts of Al, Si, P and S were on average 6 to 7% larger than all-electron PySCF's, by up to 0.6 eV, and some metals' were off by as large a share or more. A small shift whose initial- and final-state parts nearly cancel can be off by a larger one. A member with unlike atoms of an element gives the sort that its note names. Unless the quantity names an element, that atom can be of another element from one member to the next, as the one that binds comes first. Outside metals each face has its own zero, its vacuum level, so a change of binding energy between faces includes that of their potentials, and spectra wouldn't show it as it stands. Members can differ in their site and coverage, and their own records have the known errors."], "members": [{"member": "SiH2Cl2", "note": "2p3/2 of Si in ClH2Si, bonded to 2 H and Cl, and to O of the surface; counted from free SiH2Cl2's Si bonded to 2 H and 2 Cl; its sort is unchecked against measurements", "r²SCAN": -2.07, "HSE06": -2.03, "PBEsol": -2.12}, {"member": "SiH2I2", "note": "2p3/2 of Si in SiH2, bonded to 2 H, and to 2 O of the surface; counted from free SiH2I2's Si bonded to 2 H and 2 I; its sort is unchecked against measurements", "r²SCAN": -2.12, "HSE06": -2.1, "PBEsol": -2.21}, {"member": "SiH2(NEt2)2", "note": "2p3/2 of Si in C8H23N2Si, bonded to 2 H and 2 N, and to O of the surface; counted from free SiH2(NEt2)2's Si bonded to 2 H and 2 N; its sort is unchecked against measurements", "r²SCAN": -0.01, "HSE06": 0.04, "PBEsol": -0.09}], "agreement": {"margin": 0.1, "all methods": {"on_each_member's_sign": {"agree": 2, "disagree": 0, "too_close_to_tell": 1}, "on_each_pair's_order": {"agree": 2, "disagree": 0, "too_close_to_tell": 1}}, "HSE06 against r²SCAN": {"on_each_member's_sign": {"agree": 2, "disagree": 0, "too_close_to_tell": 1}, "on_each_pair's_order": {"agree": 2, "disagree": 0, "too_close_to_tell": 1}, "mean_difference": 0.0367, "mean_absolute_difference_as_percent_of_the_mean_size": 2.6, "mean_absolute_difference_in_changes_between_members_as_percent_of_their_mean_size": 1.4}, "PBEsol against r²SCAN": {"on_each_member's_sign": {"agree": 2, "disagree": 0, "too_close_to_tell": 1}, "on_each_pair's_order": {"agree": 2, "disagree": 0, "too_close_to_tell": 1}, "mean_difference": -0.0733, "mean_absolute_difference_as_percent_of_the_mean_size": 5.2, "mean_absolute_difference_in_changes_between_members_as_percent_of_their_mean_size": 1.9}}}, {"quantity": "shift from the substrate's own line, of a surface atom that the species has changed, in eV", "methods_and_checks": ["Plane-wave PAW DFT in VASP 6.6.1, as the difference of total energies with and without a core hole, corrected on a surface for the hole's periodic images. Each functional takes the same structure, which r²SCAN+rVV10 in our DFT code relaxed, mostly from a learned potential's proposal. Each element's binding energies are tied to one measured line, so the functionals' agreement on their size shows little, and it's their changes between members that test them. The runs have a frozen core, and on our test molecules r²SCAN's 2p shifts of Al, Si, P and S were on average 6 to 7% larger than all-electron PySCF's, by up to 0.6 eV, and some metals' were off by as large a share or more. A small shift whose initial- and final-state parts nearly cancel can be off by a larger one. A member with unlike atoms of an element gives the sort that its note names. Unless the quantity names an element, that atom can be of another element from one member to the next, as the one that binds comes first. Outside metals each face has its own zero, its vacuum level, so a change of binding energy between faces includes that of their potentials, and spectra wouldn't show it as it stands. Members can differ in their site and coverage, and their own records have the known errors."], "members": [{"member": "SiH2Cl2", "note": "1s of surface O bonded to Zn and Ga, and to Si of the species; its sort is unchecked against measurements", "r²SCAN": 1.78, "HSE06": 1.77, "PBEsol": 1.72}, {"member": "SiH2I2", "note": "3d5/2 of surface In bonded to 4 O, and to I of the species; its sort is unchecked against measurements", "r²SCAN": 0.75, "HSE06": 0.76, "PBEsol": 0.76}, {"member": "SiH2(NEt2)2", "note": "1s of surface O bonded to Zn and Ga, and to Si of the species; its sort is unchecked against measurements", "r²SCAN": 1.27, "HSE06": 1.25, "PBEsol": 1.25}], "agreement": {"margin": 0.1, "all methods": {"on_each_member's_sign": {"agree": 3, "disagree": 0}, "on_each_pair's_order": {"agree": 3, "disagree": 0}}, "HSE06 against r²SCAN": {"on_each_member's_sign": {"agree": 3, "disagree": 0}, "on_each_pair's_order": {"agree": 3, "disagree": 0}, "mean_difference": -0.00667, "mean_absolute_difference_as_percent_of_the_mean_size": 1.1, "mean_absolute_difference_in_changes_between_members_as_percent_of_their_mean_size": 2.9}, "PBEsol against r²SCAN": {"on_each_member's_sign": {"agree": 3, "disagree": 0}, "on_each_pair's_order": {"agree": 3, "disagree": 0}, "mean_difference": -0.0233, "mean_absolute_difference_as_percent_of_the_mean_size": 2.4, "mean_absolute_difference_in_changes_between_members_as_percent_of_their_mean_size": 6.8}}}]}